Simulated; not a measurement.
{"fragment": "CH3C(O)CHCCCH", "formula": "C6H5O", "face": "Rh(100)", "about": "Part of a network of reactions for the thermal atomic layer deposition of Rh on itself. The slab was cut from the crystal at rev-vdW-DF2's lattice (a = 3.811 Å), and is 7.6 Å thick, with its lowest 60% of atoms held. In rev-vdW-DF2 its surface energy is 14% above that of the lowest face that was tried, (111). In rev-vdW-DF2's tests of this slab with Cl, CO and an adatom, a finer k-mesh than the energies' moved an energy of adsorption by up to 0.01 eV (0.6%), a wider cell (where the site was the same) by 0.007 eV (0.4%), and more held layers by 0.02 eV (1.1%), where the percentages are of those energies' mean size.", "method": "Plane-wave PAW DFT. rev-vdW-DF2 made the structures and vibrations, from starts that learned potentials proposed, and r²SCAN+rVV10, optB88-vdW and RPBE are single points on those structures. optB88-vdW is close kin to rev-vdW-DF2, so their agreement shows little, and RPBE has no dispersion, so it binds large fragments too weakly. A star marks what is adsorbed. Each fragment is alone in its cell on a clean face, where a film that grows is crowded and rough. Energies are electronic, with no zero-point energy unless they say so. The slab is Rh80, with its lowest 48 atoms held, in a cell of 1.16 nm² by 25 Å, with a dipole correction. Its k-mesh is 2×2 shifted for structures and 3×3 for energies, which are extrapolated from a Gaussian smearing of 0.2 eV. Each energy had a search for lower electronic states. rev-vdW-DF2's also tested for a magnet, and the other methods have spin only where it found one. Free molecules and solids were relaxed in rev-vdW-DF2 too, in cells and meshes of their own, and each method has one cutoff for them and the slab. Atoms count as bonded within 1.22 times the sum of their covalent radii plus 0.1 Å, and hollows of different stacking aren't told apart. Wavenumbers are with the slab held still, so by the reduced mass the stretch of a bond to one of its atoms is too low, by up to about half where that atom is much the lighter.", "search": "The learned potential PET-MAD relaxed 112 starts, which were made by docking it at random sites. It then tried 96 changes to the lowest. Another learned potential relaxed 144 more starts. DFT relaxed 5 of the proposed structures.", "known_errors": ["Against 9 binding energies of H, O and small molecules on Ru, Rh and Ir, derived from measurements, the mean absolute error was 0.33 eV (29% of the mean size) in rev-vdW-DF2, 0.49 (43%) in r²SCAN+rVV10, 0.33 (29%) in optB88-vdW and 0.29 (25%) in RPBE. In rev-vdW-DF2, all of them were too strong. RPBE's error is mostly that of NH₃ and two alkanes, which it binds too weakly or not at all. In rev-vdW-DF2, 7 differences between them of over 0.2 eV (0.61 on average) were 25% off, and 100% had the right sign. So rev-vdW-DF2 missed our pass mark (0.2 eV and 25%, with differences under 50% off and 85% right in sign). Trends between faces are barely tested. No measured case had a halogen, a precursor or a large ligand, or was on Mo or a compound.", "A random 75 early fragments were searched again, about three times as hard and from another seed. In rev-vdW-DF2 that found a state over 0.1 eV lower (3% of a mean formation energy) in 6 of them, by at most 0.8 eV. The larger ones among them had had about 50 to 65 starts on PET-MAD, where later ones have 112."], "first_starts_that_became_something_else_on_PET-MAD": {"CH3C(O)CCCCH* + H*": 2, "CH3C(O)CHCCC* + H*": 2, "CH3C(O)CHCHCC*": 1}, "formation_energy_eV": {"reaction": "6 CH4(g) + H2O(g) → CH3C(O)CHCCCH* + 10.5 H2(g)", "rev-vdW-DF2": 5.49, "r²SCAN+rVV10": 5.97, "optB88-vdW": 5.54, "RPBE": 8.0, "range": "2.51 eV, 40% of their mean size (0.48 eV without RPBE)", "signs": "agree"}, "in_rev-vdW-DF2": {"bonded": "C to 2 Rh (×3); C to 1 Rh (×2); O to 1 Rh", "bonds_to_the_slab_Å": {"C1–Rh(s)": [2.06, 2.07], "C3–Rh(s)": [2.14, 2.14], "C4–Rh(s)": [2.06, 2.14], "C5–Rh(s)": [2.3], "C7–Rh(s)": [2.24], "O12–Rh(s)": [2.02]}, "own_bonds_Å": {"C1–C3": 1.39, "C3–C4": 1.36, "C4–C5": 1.43, "C5–C7": 1.45, "C7–C8": 1.51, "C7–O12": 1.33}, "bader_charge_e": -0.76, "bader_charges_e": {"C1": -0.14, "C3": -0.27, "C4": -0.15, "C5": -0.04, "C7": 0.61, "C8": 0.02, "O12": -1.0}, "work_function_eV": {"clean": 5.37, "with_it": 4.73}, "d_band_centre_of_the_bonded_atoms_when_clean_eV": -1.69, "largest_move_of_a_slab_atom_Å": 0.19, "wavenumbers_cm-1": "91 106 141 208 232 267 307 307 342 361 375 413 462 515 536 568 674 798 835 849 965 983 1004 1148 1169 1258 1340 1353 1397 1415 1630 2875 2948 3007 3030 3042", "poses_and_their_eV_above_it_on_the_structures_mesh": [["C to 2 Rh (×3); C to 1 Rh (×2); O to 1 Rh", 0.0], ["C to 2 Rh (×3); C to 1 Rh (×2); O to 2 Rh", 0.07], ["C to 2 Rh (×3); C to 1 Rh (×2); O to 1 Rh", 0.09], ["C to 2 Rh (×3); O to 2 Rh", 0.32]], "structure_Å": "C1 0.00 0.00 1.56; H2 0.02 -0.55 2.52; C3 -0.05 1.39 1.49; C4 -0.03 2.74 1.61; C5 -0.81 3.84 2.09; H6 -1.69 3.59 2.69; C7 -0.35 5.21 2.15; C8 -1.09 6.21 3.00; H9 -1.03 7.22 2.54; H10 -2.15 5.94 3.12; H11 -0.61 6.27 3.99; O12 0.93 5.51 1.92; Rh(s) -1.34 -0.50 0.07; Rh(s) 1.35 -0.47 0.08; Rh(s) -1.41 2.22 0.06; Rh(s) 1.37 2.31 0.17; Rh(s) -1.35 4.97 0.16; Rh(s) 1.44 4.98 0.04"}, "run_times": ["a search for a fragment's poses with the learned potential PET-MAD (92 atoms): 866 s on 16 vCPUs (Intel Xeon).", "relaxations with a learned potential, and not DFT (92 atoms): 10 s on one shared H100.", "rev-vdW-DF2 relaxation of a slab, 6 runs (80 to 92 atoms): 67 to 363 s each on 16 vCPUs (AMD EPYC, Intel Xeon).", "rev-vdW-DF2 single point on a slab, with a search for lower electronic states, 4 runs (80 to 92 atoms): 36 to 509 s each on 16 vCPUs (AMD EPYC).", "r²SCAN+rVV10 single point on a slab, with a search for lower electronic states, 2 runs (80 to 92 atoms): 157 to 239 s each on 16 vCPUs (AMD EPYC).", "optB88-vdW single point on a slab, with a search for lower electronic states, 2 runs (80 to 92 atoms): 129 to 221 s each on 16 vCPUs (Intel Xeon).", "RPBE single point on a slab, with a search for lower electronic states, 2 runs (80 to 92 atoms): 59 to 153 s each on 16 vCPUs (AMD EPYC, Intel Xeon).", "rev-vdW-DF2 force constants of an adsorbate by finite differences in the DFT code, 2 runs (92 atoms): 731 to 884 s each on 16 vCPUs (AMD EPYC)."]}